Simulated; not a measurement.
{"formula": "AuGa2Te4", "space_group": "P-42m", "property": "Mössbauer parameters", "of": {"nucleus": "197Au"}, "method": {"name": "r²SCAN+rVV10", "program": "dft", "known_error": "Those of linear gold(I) were 11 to 38% too small, and those of square-planar gold(III) up to 1.9 mm/s off, most of all where the measured one is near zero."}, "notes": ["Spin–orbit coupling is left out, which can move the gradients at and beside Au and Te. In our tests it moved some heavy elements' by next to nothing, and Bi's in Bi₂Se₃ by over half."], "structure": {"cell": {"a": 5.74, "c": 6.449}, "sites": [["Au", "1a", 0, 0, 0], ["Ga", "2f", 0.5, 0, 0.5], ["Te", "4n", 0.2717, 0.2717, 0.243]], "relaxed_in": "r²SCAN+rVV10", "starting_structure": "a calculated one from the Alexandria database"}, "values": {"sites": {"Au": {"isomer_shift_mm_per_s": null, "quadrupole_splitting_mm_per_s": -0.86, "Vzz_1e21_V_per_m2": -8.13, "asymmetry": 0, "Vzz_axis": "along c"}}}, "ground_state": {"method": "r²SCAN+rVV10", "program": "dft", "energy_above_hull_meV_per_atom": 50, "magnetic_order": "none"}, "notes_on_the_results": {"notes": ["The parameters are for atoms at rest. Velocities are for the γ ray of 77.3 keV. The splitting has the sign of eQVzz, for the ground level's tabulated quadrupole moment Q of +547 mb (Stone, IAEA, INDC(NDS)-0833, 2021).", "At Au the isomer shift comes out as +0.23 mm/s.", "By Löwdin's projections in the DFT code, Au's d orbitals hold 9.73 electrons, and dxy + dx²−y² − (dxz + dyz)/2 − dz² is +0.03, with z along the axis of Vzz. These counts move charge from anions to cations, so they compare only between sites with like neighbours, and to about 0.03 electron. A positive imbalance makes Vzz more positive, but uneven p orbitals, which aren't counted, often outweigh it.", "The isomer shift is against a source in Pt, from the density at the nucleus by a straight line that is fitted to the measured shifts of 12 sites. It misses those by nearly a fifth of their range, so the shift isn't given as a value."]}, "run_times": {"this_property": ["r²SCAN+rVV10 single point with electric field gradients (7 atoms, 1,764 k-points): 2.1 min on 4 vCPUs (Intel Xeon).", "r²SCAN+rVV10 single point with electric field gradients on a coarser k-mesh as a check (7 atoms, 864 k-points): 62 s on 4 vCPUs (Intel Xeon).", "r²SCAN+rVV10 single point (7 atoms, 400 k-points): 40 s on 4 vCPUs (Intel Xeon).", "Together these used 15 vCPU-minutes."]}}